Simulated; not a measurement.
{"material": "amorphous Si₄₂Al₃₄Mg₂₄ oxide", "nominal_atomic_percent": {"Al": 13.13, "Mg": 9.27, "O": 61.39, "Si": 16.22}, "how_its_cells_were_made": "The learned potential PET-MAD-S 1.6 cooled 6 melts of about 99 atoms (starting temperature 3800 to 4400 K) at 83 to 97 K/ps, with its pressure corrected to DFT's, to 45% of their starting temperature, and then to 300 K in a few ps. VASP, in r²SCAN+rVV10 without spin, then relaxed each glass's atoms and volume at 0 K. Springs kept the hot anions from pairing. So fast a quench leaves more disorder than a real glass has, and the composition may really crystallise or unmix.", "cell": "Number 5 of 6. One cell's values scatter about the glass's.", "atoms_in_the_cell": {"Al": 12, "Mg": 10, "O": 60, "Si": 16}, "structure": {"method": "A learned potential's quench, last relaxed in r²SCAN+rVV10 by our DFT code.", "cubic_cell_side_angstrom": 10.741, "positions_angstrom": {"Al": [[6.01, 1.55, 6.3], [1.32, 9.81, 3.56], [9.93, 4.99, 5.98], [1.78, 7.43, 10.26], [5.22, 1.66, 2.76], [4.87, 9.26, 1.85], [3.73, 2.87, 4.57], [1.05, 2.32, 5.78], [5.63, 9.1, 7.01], [4.03, 5.82, 3.85], [10.14, 8.32, 10.27], [2.02, 5.38, 5.65]], "Mg": [[1.82, 1.76, 2.51], [9.04, 6.22, 8.44], [0.6, 5.3, 0.76], [5.94, 5.48, 9.09], [7.07, 7.06, 0.4], [0.58, 3.71, 8.34], [7.15, 2.0, 0.04], [8.99, 5.65, 2.9], [4.1, 0.19, 4.78], [5.73, 4.38, 1.14]], "O": [[2.44, 6.11, 0.5], [5.1, 2.62, 7.35], [7.61, 1.68, 6.91], [8.07, 7.26, 3.97], [5.18, 6.24, 0.15], [5.35, 2.03, 4.63], [5.82, 1.16, 9.48], [8.66, 8.28, 0.56], [1.03, 4.04, 6.13], [7.34, 10.56, 0.12], [3.78, 8.5, 6.79], [3.38, 2.08, 9.25], [4.19, 5.23, 2.21], [8.98, 1.91, 3.19], [6.38, 8.28, 2.08], [9.63, 10.65, 7.37], [8.49, 6.15, 6.31], [10.06, 2.0, 5.87], [0.58, 8.32, 3.45], [2.49, 6.16, 7.1], [1.81, 10.5, 1.97], [5.36, 10.65, 6.23], [6.82, 8.26, 6.11], [3.59, 4.54, 4.99], [5.54, 3.65, 9.84], [8.95, 2.32, 10.51], [2.42, 6.49, 4.1], [7.17, 5.82, 2.11], [1.25, 1.98, 7.69], [1.04, 8.9, 0.13], [2.66, 1.71, 5.27], [9.35, 4.32, 4.33], [2.87, 10.73, 7.58], [1.57, 0.37, 9.85], [0.04, 0.16, 3.91], [2.97, 7.75, 9.1], [9.91, 4.71, 7.7], [9.68, 8.31, 8.54], [0.78, 2.81, 3.79], [0.49, 1.54, 1.06], [5.07, 6.56, 7.82], [2.49, 9.79, 4.97], [1.0, 8.99, 7.02], [9.45, 8.49, 5.89], [4.86, 10.65, 2.94], [9.97, 10.3, 0.22], [0.15, 6.02, 2.53], [8.38, 0.15, 5.02], [7.65, 6.03, 9.68], [10.0, 3.75, 1.81], [3.61, 2.43, 2.84], [5.47, 6.72, 4.1], [4.84, 9.88, 0.23], [3.76, 7.88, 1.86], [6.19, 2.52, 1.65], [0.14, 6.7, 10.16], [6.11, 9.36, 8.67], [0.52, 3.72, 10.32], [8.55, 10.2, 2.49], [0.33, 6.22, 5.19]], "Si": [[8.93, 0.98, 6.35], [10.29, 2.76, 0.44], [10.12, 9.12, 7.21], [9.22, 0.37, 3.67], [2.24, 1.1, 8.59], [6.67, 7.06, 3.12], [8.57, 9.87, 0.93], [8.15, 7.56, 5.63], [2.46, 9.52, 6.6], [4.92, 2.45, 8.93], [0.84, 6.81, 3.75], [10.0, 3.15, 3.4], [3.9, 6.45, 1.12], [5.94, 10.31, 9.92], [0.91, 10.61, 0.52], [3.59, 7.09, 7.78]]}}, "density": {"method": "The volume that VASP's r²SCAN+rVV10 gave after the learned potential's quench.", "known_error": "It was 4% from the measured density (root mean square) in 45 oxide glasses and dense films.", "g_per_cm3": 2.65}, "thermal_conductivity": {"method": "Calculated by the harmonic theory of Allen and Feldman, in r²SCAN+rVV10 without spin, by our plane-wave PAW DFT code. That relaxed the cell's atoms again at its volume, to 0.003 eV/Å, and found its force constants by perturbation theory, at 500 eV and Γ. They were interpolated to 4×4×4 wavevectors, with the long-ranged forces of the Born charges. A mode's diffusivity sums its couplings to the others by the heat flux, and we gave that sum's delta function a Gaussian's standard deviation of 1.5 meV, which is four spacings of the lower half of the modes. The modes have Bose–Einstein statistics, and the structure is frozen at every temperature. Anharmonicity, the long free paths of sound waves, any electrons' heat and a film's interfaces are left out.", "known_error": "It usually reads low, and it failed its check on films. For about 55 bulk oxide glasses at room temperature, it gave a median 0.8 of the measured value, and 0.65 to 1.1 for eight in ten. About a quarter of those were measured as diffusivities, which we multiplied by our own heat capacities. For 19 oxide and nitride films the median was 0.8 too, but that range was 0.5 to 1.6, and it predicted the changes between one laboratory's films no better than assuming none. In–Zn and In–Ga–Zn oxides read 0.45 to 0.75, and no oxide of Hf or Zr could be checked. Other temperatures are nearly unchecked, and the cold values can be much lower still, as Si₃N₄'s was at 100 K.", "at_300_k_w_per_m_k": 1.05, "along_x_y_and_z_at_300_k_w_per_m_k": [1.03, 1.05, 1.08], "by_temperature_w_per_m_k": {"100 K": 0.497, "150 K": 0.713, "200 K": 0.866, "250 K": 0.975, "300 K": 1.05, "400 K": 1.16, "500 K": 1.22, "600 K": 1.26}}, "dielectric_response": {"method": "Perturbation theory in r²SCAN+rVV10 by our DFT code, on a shifted 2×2×2 mesh, with the ions' part from the harmonic modes at Γ. One soft mode can dominate that part in a cell.", "known_error": "These weren't themselves checked against measurements. In 356 oxide cells both constants were a median 2% above those of a method in VASP, whose static constant erred by about 25% against measured oxides. That one was 1.6 to 1.8 times too high for five of nine films with much La or Zr, and only 0.4 to 0.6 of the four highest measured constants, those of Nb₂O₅, SrTa₂O₆, LaLuO₃ and a bismuth borate.", "electronic_dielectric_constant": 2.48, "static_dielectric_constant": 6.45, "mean_born_charges_e": {"Al": 2.65, "Mg": 1.96, "O": -1.69, "Si": 3.14}}, "run_times": ["r²SCAN+rVV10 relaxation, perturbation theory with a field and Allen–Feldman sums in our DFT code (98 atoms): 414 s on 16 vCPUs (AMD EPYC)."]}